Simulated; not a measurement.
{"formula": "Na2ZnSi3O8", "space_group": "P2_1", "property": "orbital make-up of the electronic states", "method": {"name": "r²SCAN, with Löwdin's projections of the states", "program": "our DFT code", "known_error": "In our tests on 61 crystals, our DFT code and VASP agreed within 0.05 eV on a centre and 1 point on a share nine times in ten, but another choice of orbitals often changes a share by 10 to 60% of itself, and typically moves a centre by 0.1 eV, or by 0.3 for an early metal's d and 0.7 for a metal's p."}, "notes": ["Our DFT code projects the states on free atoms' orbitals, made orthogonal by Löwdin's method, and our own script averages over energy, so counts and shares are approximate.", "A shell's centre is the mean energy of the middle 80% of its filled states, over all its element's atoms, and its marks are the means around their 10% and 90% points. Its count includes its share of the bonds, so a formally empty shell has one too.", "What a shell has below the lowest energy that is counted, as in the 2s bands of N, O and F, is left out, so its count can be short.", "In our tests against measurement (in arXiv:1505.05245 and arXiv:2007.11150), r²SCAN put the d states of Zn and Cd 1.6 to 3.2 eV too high.", "Energies are from the valence-band top, and states are counted down to −12 eV, or −17 for Zn 3d. A shell may have gaps between its marks, so its centre is a mean and needn't be a level. Weight in a distant band can pull a mark far out, and the centre too.", "The shares of the highest filled and the lowest empty state are means over any states that are degenerate with them. Those within 0.3 eV can differ, since a flatter band nearby can outweigh that state.", "The remaining notes are on the crystal's structure and ground state.", "The gap in r²SCAN is typically 20 to 30% too narrow, by our tests."], "caution": "Some of these results are doubtful; see the notes after them.", "values": {"filled_shells": {"Zn 3d": {"electrons_per_atom": 9.9, "centre_eV": -3.49, "lower_mark_eV": -4.8, "upper_mark_eV": -0.9}, "Si 3p": {"electrons_per_atom": 0.9, "centre_eV": -4.63, "lower_mark_eV": -7.1, "upper_mark_eV": -1.6}, "O 2p": {"electrons_per_atom": 5.2, "centre_eV": -2.76, "lower_mark_eV": -6.3, "upper_mark_eV": -0.5}}, "shares_within_0.3_eV_of_the_valence_band_top_percent": {"O 2p": 84, "Zn 3d": 13, "Si 3p": 1, "the rest": 3}, "shares_within_0.3_eV_of_the_conduction_band_bottom_percent": {"O 2p": 4, "Si 3p": 1, "the rest": 96}, "shares_of_the_highest_filled_state_percent": {"O 2p": 85, "Zn 3d": 12, "Si 3p": 1, "the rest": 2}, "shares_of_the_lowest_empty_state_percent": {"O 2p": 2, "the rest": 98}}, "structure": {"cell": {"a": 6.39, "b": 8.585, "c": 6.645, "beta": 103.78}, "sites": [["Na", "2a", 0.0895, 0, 0.4703], ["Na", "2a", 0.3309, 0.4392, 0.2181], ["Zn", "2a", 0.4662, 0.6284, 0.6056], ["Si", "2a", 0.0898, 0.1351, 0.9877], ["Si", "2a", 0.2528, 0.8174, 0.8956], ["Si", "2a", 0.3512, 0.3004, 0.7329], ["O", "2a", 0.0788, 0.9603, 0.8857], ["O", "2a", 0.1311, 0.2592, 0.8143], ["O", "2a", 0.1579, 0.6646, 0.9921], ["O", "2a", 0.2499, 0.1509, 0.2082], ["O", "2a", 0.2852, 0.7932, 0.6677], ["O", "2a", 0.2918, 0.4407, 0.5695], ["O", "2a", 0.4348, 0.1433, 0.6493], ["O", "2a", 0.4785, 0.8652, 0.0553]], "relaxed_in": "r²SCAN", "starting_structure": "a measured one from the Crystallography Open Database"}, "ground_state": {"method": "r²SCAN", "program": "our DFT code", "energy_above_hull_meV_per_atom": 0, "magnetic_order": "none"}, "notes_on_the_results": {"notes": ["The rest of the states lies in shells that aren't named, such as most elements' outer s, or in no orbital, as between the atoms. At the conduction-band bottom it is so large that the named shells are a poor description. Most metals' empty p shells aren't projected on, so their neighbours' counts and shares take in part of that weight."]}, "run_times": {"this_property": ["Our DFT code, r²SCAN single point with density of states (28 atoms, 48 k-points, 567-point k-mesh for the density of states): 80 s on 16 vCPUs (AMD EPYC)."]}}